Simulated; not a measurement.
{"formula": "Zr3MnRu4", "space_group": "P4/mmm", "property": "magnetic ground state among collinear orders", "method": {"name": "r²SCAN", "program": "dft", "known_error": "On metals of V to Ni other than oxides and halides in our tests, it told rightly whether a magnet has a net moment or is an antiferromagnet in 82 of 96, made strong magnets' net moments 14% too large on average, and gave moments to 13 of 22 that have no magnetic order. Its competing phases and elements may have used any of our builds. Put on one zero, their energies agreed within 0.13 meV per atom in nine of ten, but about one magnetic run in fifty ended in another state."}, "notes": ["The moments are spins alone, and a site's is that within a sphere whose radius is about 0.4 of its atom's shortest bond.", "A label such as Ru2 counts that element's sites, in the structure's order.", "Plain r²SCAN's moments in the antiferromagnetic metals that we tested were about right where the measured ones are large, but 1 to 2 μB too high where those are about 2 μB or less. Plain r²SCAN also gives moments, small or large, to many metals that have no magnetic order."], "caution": "Some of these results are doubtful; see the notes after them.", "structure": {"cell": {"a": 3.234, "c": 12.61}, "sites": [["Zr", "1a", 0, 0, 0], ["Zr", "2g", 0, 0, 0.2624], ["Mn", "1b", 0, 0, 0.5], ["Ru", "2h", 0.5, 0.5, 0.1281], ["Ru", "2h", 0.5, 0.5, 0.3844]], "relaxed_in": "r²SCAN", "starting_structure": "a calculated one from the Alexandria database"}, "values": {"magnetic_order": "antiferromagnetic", "kind_of_order_is_decided_in_this_method": true, "net_moment_μB_per_formula_unit": 0.0, "site_moments_μB": {"Mn": [3.91, -3.91], "Ru2": [0.14, -0.14]}, "list_of_orders": [{"order": "the ground state's order (spins opposed in half of the Mn–Mn pairs at 3.24 Å, half at 4.58 Å and none at 12.60 Å)", "energy_meV_per_magnetic_atom": -53}, {"order": "spins opposed in none of the Mn–Mn pairs at 3.24 Å, none at 4.58 Å and all at 12.60 Å", "energy_meV_per_magnetic_atom": -2.3}, {"order": "parallel spins", "energy_meV_per_magnetic_atom": 0}, {"order": "spins opposed in half of the Mn–Mn pairs at 3.24 Å, all at 4.58 Å and all at 12.60 Å", "energy_meV_per_magnetic_atom": 13.3}, {"order": "spins opposed in all of the Mn–Mn pairs at 3.24 Å, none at 4.58 Å and none at 12.60 Å", "energy_meV_per_magnetic_atom": 98}]}, "ground_state": {"method": "r²SCAN", "program": "dft", "energy_above_hull_meV_per_atom": 27}, "notes_on_the_results": {"notes": ["By their coarse meshes of k-points, the list's energies can be several meV off.", "Spins are opposed in half of the Mn–Mn pairs at 3.23 Å and in half at 4.57 Å. The spins form (110) layers 2.3 Å apart, two up and two down.", "This is the lowest state found from seven collinear starts. The list's distances and energies, per Mn, are from rougher runs with fewer k-points, on the structure relaxed from parallel spins. With the two compared states relaxed and with the full k-points, this state lies 60 meV per Mn below parallel spins. The list leaves out further states, from +15.4 up.", "By our own fit to the orders' energies, the couplings compete. So a non-collinear order, which this search leaves out, may be lower."]}}